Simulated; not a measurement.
{"formula": "C28H20Cl6N4", "space_group": "P-1", "property": "spin–orbit splittings at the band edges", "method": {"name": "r²SCAN with spin–orbit coupling", "program": "dft", "known_error": "In our tests on 11 semiconductors with no atom heavier than tellurium, r²SCAN's split-off energies were typically 5% under the measured ones (in Carrier and Wei, arXiv:cond-mat/0403409), while its gaps are usually too narrow, and its spin splittings have had only one test against measurement (Sakano et al., arXiv:1205.3005)."}, "notes": ["The bands, and so the gap, were made self-consistent with spin–orbit coupling, with no atom moved.", "The crystal has an inversion, which with time reversal keeps every level twofold, so no band's spins are split.", "Coordinates of k are in the reciprocal axes of the conventional cell."], "caution": "The crystal's structure or ground state is in some doubt; see the notes after the results.", "structure": {"cell": {"a": 6.194, "b": 9.233, "c": 12.328, "alpha": 70.67, "beta": 76.96, "gamma": 83.83}, "sites": [["C", "2i", 0.0129, 0.4136, 0.1649], ["C", "2i", 0.061, 0.8997, 0.7212], ["C", "2i", 0.0635, 0.6458, 0.4299], ["C", "2i", 0.0947, 0.4231, 0.5974], ["C", "2i", 0.1002, 0.1698, 0.3078], ["C", "2i", 0.1445, 0.6574, 0.8603], ["C", "2i", 0.1399, 0.3292, 0.2488], ["C", "2i", 0.1623, 0.571, 0.5267], ["C", "2i", 0.1805, 0.8151, 0.8039], ["C", "2i", 0.2222, 0.0905, 0.3955], ["C", "2i", 0.3679, 0.1688, 0.4214], ["C", "2i", 0.3896, 0.7561, 0.1317], ["C", "2i", 0.4006, 0.3258, 0.3565], ["C", "2i", 0.4397, 0.5885, 0.6209], ["H", "2i", 0.0403, 0.5354, 0.1228], ["H", "2i", 0.0911, 0.0207, 0.6761], ["H", "2i", 0.1189, 0.7592, 0.3754], ["H", "2i", 0.1626, 0.3624, 0.6746], ["H", "2i", 0.197, 0.9691, 0.4421], ["H", "2i", 0.2447, 0.5916, 0.9229], ["H", "2i", 0.3054, 0.8683, 0.8256], ["H", "2i", 0.3472, 0.6413, 0.1923], ["H", "2i", 0.4336, 0.4665, 0.6724], ["H", "2i", 0.461, 0.1164, 0.4898], ["N", "2i", 0.2921, 0.4033, 0.2727], ["N", "2i", 0.3188, 0.6536, 0.5451], ["Cl", "2i", 0.1421, 0.8526, 0.0921], ["Cl", "2i", 0.4175, 0.2679, 0.9916], ["Cl", "2i", 0.4895, 0.1443, 0.7967]], "relaxed_in": "r²SCAN+rVV10", "starting_structure": "a measured one from the Crystallography Open Database"}, "values": {"r²SCAN_gap_without_the_coupling_eV": 1.74, "r²SCAN_gap_with_the_coupling_eV": 1.74, "valence_top_at": "zone-boundary point k = (0, 0.5, 0)", "conduction_bottom_at": "Γ", "valence_spin_splitting_meV": 0, "valence_spin_splitting_coefficient_α_eV_Å": 0, "conduction_spin_splitting_meV": 0, "conduction_spin_splitting_coefficient_α_eV_Å": 0}, "ground_state": {"method": "r²SCAN+rVV10", "program": "dft", "energy_above_hull_meV_per_atom": 323, "magnetic_order": "none"}, "notes_on_the_results": {"notes": ["Without the coupling, neither edge is a threefold level that lies clear of the other bands, so no split-off energy is given.", "The remaining notes are on the crystal's structure and ground state.", "In our tests on crystals of molecules, so narrow a gap in r²SCAN+rVV10 was typically 25 to 40% narrower than HSE06's, which may itself be too narrow."]}, "run_times": {"this_property": ["r²SCAN single point, 2 runs (58 atoms): 10 s (16 k-points) and 20 s (72 k-points) on 16 vCPUs (AMD EPYC).", "r²SCAN single point with band energies, 2 runs (58 atoms, 16 k-points): 14 s (bands at 29 k-points) and 69 s (bands at 80 k-points) on 16 vCPUs.", "r²SCAN+SOC single point with band energies (58 atoms, 16 k-points, with a search for the band edges over many further k-points): 39 s on 16 vCPUs (AMD EPYC).", "Together these used 41 vCPU-minutes."]}}